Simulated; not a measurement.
{"formula": "Sc8NiCu2", "space_group": "C2/m", "property": "electric field gradients and quadrupole couplings", "method": {"name": "r²SCAN", "program": "our DFT code", "known_error": "In our tests on 74 crystals, none a known magnet or with a U, 83 quadrupole couplings lay typically 10% from the measured ones, but small ones can be far off, and in four salts with nearly degenerate d orbitals Fe's Mössbauer splittings were mostly 1.6 to 3 times too large."}, "notes": ["The gradients are for atoms at rest. Vzz is the tensor's principal value of largest size. A coupling is the size of eQVzz/h, for the isotope's tabulated quadrupole moment Q (Stone, IAEA, INDC(NDS)-0833, 2021). A site's number counts its element's sites in the structure's order.", "The gradient at Ni is less sure than the known error says. In our repeats of gradients over 0.3 × 10²¹ V/m² that passed our other checks, our DFT code's and VASP's sizes differed by over a quarter at 17 of 48 sites of Ni and 12 of 44 of Ir, against 4% of all others.", "The gradients are those of the magnetic state, whose order, uneven filling of the orbitals or slight distortion can give a site a gradient or an asymmetry that the structure's symmetry forbids. Where it makes a site's atoms differ, the largest is given. An NQR line leaves out the hyperfine field of that order, which would split it.", "The remaining notes are on the crystal's structure and ground state.", "r²SCAN can give a metal moments that are too large, or that the real one lacks, and can choose the wrong order."], "caution": "Some of these results are doubtful; see the notes after them.", "structure": {"cell": {"a": 15.855, "b": 4.723, "c": 6.218, "beta": 108.36}, "sites": [["Sc", "4i", 0.0923, 0, 0.4451], ["Sc", "4i", 0.1669, 0, 0.9733], ["Sc", "4i", 0.3024, 0, 0.6875], ["Sc", "4i", 0.4696, 0, 0.2113], ["Ni", "2a", 0, 0, 0], ["Cu", "4i", 0.3175, 0, 0.2886]], "relaxed_in": "r²SCAN", "starting_structure": "a calculated one from the Alexandria database"}, "values": {"sites": {"Sc1": {"Vzz_1e21_V_per_m2": -1.6, "asymmetry": 0.38, "isotope": "45Sc", "quadrupole_coupling_size_MHz": 8.52, "highest_NQR_line_MHz": 1.8}, "Sc2": {"Vzz_1e21_V_per_m2": -1.91, "asymmetry": 0.04, "isotope": "45Sc", "quadrupole_coupling_size_MHz": 10.2, "highest_NQR_line_MHz": 2.18}, "Sc3": {"Vzz_1e21_V_per_m2": -0.95, "asymmetry": 0.91, "isotope": "45Sc", "quadrupole_coupling_size_MHz": 5.07, "highest_NQR_line_MHz": 0.99}, "Sc4": {"Vzz_1e21_V_per_m2": 1.31, "asymmetry": 0.31, "isotope": "45Sc", "quadrupole_coupling_size_MHz": 6.99, "highest_NQR_line_MHz": 1.48}, "Ni": {"Vzz_1e21_V_per_m2": 1.86, "asymmetry": 0.96, "isotope": "61Ni", "quadrupole_coupling_size_MHz": 7.28, "highest_NQR_line_MHz": 4.16}, "Cu": {"Vzz_1e21_V_per_m2": -4.07, "asymmetry": 0.5, "Vzz_axis": "along b", "isotope": "63Cu", "quadrupole_coupling_size_MHz": 21.7, "highest_NQR_line_MHz": 11.3}}}, "ground_state": {"method": "r²SCAN", "program": "our DFT code", "energy_above_hull_meV_per_atom": 19, "magnetic_order": "ferromagnetic", "kind_of_order_is_decided_in_this_method": false}, "notes_on_the_results": {"notes": ["By Löwdin's projections, Cu's d orbitals hold 9.63 electrons, and dxy + dx²−y² − (dxz + dyz)/2 − dz² is +0.01, with z along the axis of Vzz. These counts move charge from anions to cations, so they compare only between sites with like neighbours, and to about 0.03 electron. A positive imbalance makes Vzz more positive, but uneven p orbitals, which aren't counted, often outweigh it.", "At Sc1, Sc2, Sc3, Sc4 and Ni, a coarser mesh of k-points may change the gradient by up to a quarter, or by 0.04 × 10²¹ V/m² where it is small.", "Where the asymmetry is near 1, Vzz's sign and axis say little.", "The remaining notes are on the crystal's structure and ground state.", "The magnetic order is undecided, since the lowest states are too close to rank with confidence."]}, "run_times": {"this_property": ["Our DFT code, r²SCAN single point with electric field gradients, 2 runs (11 atoms, spin-polarised): 78 s (432 k-points) and 2.5 min (960 k-points) on 16 vCPUs (AMD EPYC).", "Our DFT code, r²SCAN single point (11 atoms, 432 k-points, spin-polarised): 2.4 min on 16 vCPUs (Intel Xeon).", "Together these used 98 vCPU-minutes."]}}